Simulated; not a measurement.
{"formula": "AgCu2PS4", "space_group": "Pmn2_1", "property": "a calculation that gave no result", "of": {"calculation": "a search for hops corrected by DFT", "settings": {"ion": "Ag", "by": "interstitial", "directions": 1}}, "method": {"name": "a search for hops corrected by DFT, for the crystal as relaxed in r²SCAN", "program": "UPET 0.3.1, and the DFT code"}, "notes": ["The remaining notes are on the crystal's structure and ground state.", "r²SCAN puts Cu's and Ag's filled d levels too high, so such a compound's gap is typically 0.6 to 1.1 eV too narrow, and can close."], "structure": {"cell": {"a": 7.634, "b": 6.267, "c": 6.176}, "sites": [["Ag", "2a", 0, 0.1481, 0], ["Cu", "4b", 0.2486, 0.3189, 0.501], ["P", "2a", 0, 0.813, 0.5087], ["S", "2a", 0, 0.1344, 0.5936], ["S", "2a", 0, 0.7789, 0.1741], ["S", "4b", 0.2204, 0.6624, 0.6334]], "relaxed_in": "r²SCAN", "starting_structure": "a calculated one from the Materials Project"}, "ground_state": {"method": "r²SCAN", "program": "dft", "energy_above_hull_meV_per_atom": 0, "magnetic_order": "none"}, "notes_on_the_results": {"notes": ["No barrier is given for interstitial Ag, since one candidate hop's saddle wasn't reached or wasn't sought, and the learned potential's rough energy halfway along it leaves open that this hop gives a lower path. The search ran in the learned potential PET-MAD, in a supercell of 64 atoms that repeats every 11.6 Å, with the crystal's lattice held. The interstitial is made by adding Ag⁺, against a uniform background charge. As the potential relaxes it, without DFT, the interstitial can rest in several forms. Form A is at (0.44, 0.54, 0.38), with 5 S at 2.57 to 2.92 Å and 3 Cu at 2.67 to 2.87 Å. Form B, which is 0.13 eV higher, is a pair of Ag atoms 2.67 Å apart that share one Ag site. Form C, which is 0.15 eV higher, is a pair of Ag atoms 2.65 Å apart that share one Ag site. Form D, which is 0.16 eV higher, is a pair of Ag atoms 2.66 Å apart that share one Ag site. In r²SCAN, with the potential's correction for the cell's size, form A is the lowest, and form C is 0.16 eV higher and form B is 0.16 eV higher. Energies are counted from the interstitial's lowest form, and the potential's values, with the same correction for the cell's size, are in brackets. Those, and the lengths of the hops, come from structures that the potential relaxed and DFT didn't. The interstitial's hops calculated in r²SCAN are one from form B to form C, of 1.66 Å, with its saddle at 0.16 eV (0.17); one from form A to form C, in which 2 atoms move together, by 2.47 and 1.79 Å, at 0.18 eV (0.17); one from form B to form D, of 0.97 Å, at 0.19 eV (0.16); one from form A to form B, in which 2 atoms move together, by 4.22 and 1.31 Å, at 0.23 eV (0.22). The potential's own energies, on structures that it relaxed and DFT didn't, give 0.22 eV. Taken as they stand, DFT's give a path along b at 0.23 eV, which includes 0.00 eV for the cell's size, from structures that the potential relaxed and DFT didn't. That figure fails a check, so it may be far off, and doesn't count as a value. In the supercell the potential has 0.23 eV for the saddle that limits its own easiest path, and on the same structures, with no atom moved, a second potential, PET-OMat, has 0.20 eV."]}, "run_times": {"this_calculation": ["The learned potential PET-MAD, relaxations and nudged elastic bands for an interstitial's hops (65 atoms, at least 29 paths, minima and saddles relaxed again with 257 atoms): 30 min on 16 vCPUs (Intel Xeon).", "The learned potential PET-MAD, finite-difference Hessian to precondition DFT's steps, 7 runs (65 atoms): 41 to 46 s each on 4 vCPUs (AMD EPYC), summing to 5.2 min.", "r²SCAN single point, 14 runs (65 atoms, 1 k-point, charged cell): 14 to 17 s each on 4 vCPUs (AMD EPYC), summing to 3.7 min.", "Together these used 8.7 vCPU-hours."]}}